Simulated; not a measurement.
{"formula": "HgCr2S4", "space_group": "Fd-3m", "property": "the electronic and static permittivities, Born charges and optical vibrations at Γ", "method": {"name": "the dielectric response, starting from the crystal as relaxed in r²SCAN", "program": "our DFT code", "run_in": "r²SCAN, with HSE06's ε∞", "as_run": ["Our DFT code calculated the vibrations at Γ and the Born charges in r²SCAN, from the forces and the Berry phases with atoms moved, for the relaxed crystal, in its magnetic order. Perturbation theory here doesn't take that functional with spin, so the electronic permittivity is HSE06's, on the same structure. In our tests HSE06's electronic permittivity was 5% below the measured one in MnO, and 7 to 25% below PBEsol+U's in four oxides."], "by_quantity": ["birefringence: HSE06, on the structure from r²SCAN, of the electrons alone, at long wavelengths; in size", "electronic permittivity: HSE06, on the structure from r²SCAN", "refractive index: HSE06, on the structure from r²SCAN, of the electrons alone, at long wavelengths"], "in_general": "Perturbation theory gives the electronic permittivity and, except in most magnets, the Born charges. Where it can't take the ground state's functional, another stands in. Harmonic vibrations give the ions' part. Against measurements, r²SCAN's electronic permittivity was typically 5% off (HSE06's 2%), at worst 31% high or 66% low, and the top frequency 3%. Across 120 crystals, r²SCAN's static permittivity was typically 4% off below 20, and 21% above. Our DFT code gives the electrons' response and force constants. A repeat uses VASP. Our own scripts take slopes where runs give only forces or Berry phases, impose symmetry and sum rules, find the modes, and apply Gonze and Lee's formulas."}, "notes": ["Our DFT code calculated the vibrations at Γ and the Born charges in r²SCAN, from the forces and the Berry phases with atoms moved, for the relaxed crystal, in its magnetic order. Perturbation theory here doesn't take that functional with spin, so the electronic permittivity is HSE06's, on the same structure. In our tests HSE06's electronic permittivity was 5% below the measured one in MnO, and 7 to 25% below PBEsol+U's in four oxides."], "structure": {"origin_choice": 2, "cell": {"a": 10.295}, "sites": [["Hg", "8a", 0.125, 0.125, 0.125], ["Cr", "16d", 0.5, 0.5, 0.5], ["S", "32e", 0.2658, 0.2658, 0.2658]], "relaxed_in": "r²SCAN", "starting_structure": "a calculated one from the Materials Project"}, "values": {"electronic_permittivity": "8.37 (in HSE06, on the structure from r²SCAN)", "static_permittivity": 12.6, "refractive_index": "2.893 (in HSE06, on the structure from r²SCAN)", "birefringence": "0 (in HSE06, on the structure from r²SCAN)", "lowest_optical_vibration_at_Γ_in_cm⁻¹": "64 (in r²SCAN)", "highest_vibration_at_Γ_without_the_longitudinal_shift_in_cm⁻¹": "382 (in r²SCAN)", "highest_vibration_at_Γ_with_the_longitudinal_shift_in_cm⁻¹": 382}, "notes_on_the_results": {"notes": ["Electronic permittivity ε∞, with the ions held: 8.37. Well below the gap and above the vibrations, the mean gives a refractive index of 2.893.", "Born charges in e, as means over directions: Hg +2.69, Cr +2.26 (principal values +1.57, +1.57 and +3.63), S −1.80.", "Static permittivity, with the ions free and the cell held: 12.6. Of the 4.19 that the ions add to the mean, 1.88 comes from the vibration at 73 cm⁻¹ (kinetic energy 47% Hg, 27% S and 26% Cr), 1.66 from that at 318 cm⁻¹ (51% Cr and 49% S) and 0.40 from that at 358 cm⁻¹ (64% S and 36% Cr). The polar vibrations' mean frequency, weighted by what each adds and taken over inverse squares, is 106 cm⁻¹.", "Optical vibrations at Γ, without the longitudinal shift, in cm⁻¹: 64 (×3), 73* (×3), 132 (×3), 207 (×2), 234* (×3), 234 (×3), 252 (×2), 267 (×3), 293 (×2), 296 (×3), 303, 318* (×3), 331 (×3), 358* (×3), 375, 382. Those marked * are infrared-active. The lowest one's kinetic energy is 97% Hg, and the highest one's 100% S. With the field that a long polar wave brings, the polar vibrations reach 376 cm⁻¹ at most, so the highest frequency is still the 382 of one that isn't polar.", "For comparison, the crystal was relaxed again and calculated wholly in PBEsol, with a U of 2.8 eV on Cr. Its volume there is 1.6% smaller. That gives a mean electronic permittivity of 11.28 and a static one of 14.5, with the lowest vibration at 65 cm⁻¹."]}, "run_times": {"this_calculation": ["Our DFT code, r²SCAN finite-difference Γ-point phonons with their ground state (14 atoms, 5×5×5 k-mesh, spin-polarised): 50 s on 16 vCPUs (AMD EPYC).", "Our DFT code, r²SCAN single point with Berry-phase polarisation (14 atoms, 5×5×5 k-mesh, spin-polarised): 76 s on 4 vCPUs (Intel Xeon).", "Our DFT code, r²SCAN single point with Berry-phase polarisation, 4 runs (14 atoms, 5×5×5 k-mesh, spin-polarised): 66 s to 2.2 min each on 16 vCPUs, summing to 7.6 min.", "Our DFT code, HSE06 single point (14 atoms, 3×3×3 k-mesh, spin-polarised): 32 s on 16 vCPUs (AMD EPYC).", "Our DFT code, HSE06 DFPT permittivity and Born charges with their ground state (14 atoms, 3×3×3 k-mesh, 6×6×6 k-mesh for the field's response in a reduced basis, 2×2×2 k-mesh for the exact exchange in that response, spin-polarised): 7.2 min on 32 vCPUs (AMD EPYC).", "Our DFT code, PBEsol+U single point, 14 runs (14 atoms, spin-polarised): from 6 s (3×3×3 k-mesh, light settings) to 30 s (4×4×4 k-mesh) on 4 vCPUs (Intel Xeon), summing to 3.3 min.", "Our DFT code, PBEsol+U search for the lowest filling of the orbitals, 2 runs (14 atoms, 2×2×2 k-mesh, spin-polarised, light settings): 5 s each on 4 vCPUs (Intel Xeon).", "Our DFT code, PBEsol+U relaxation (14 atoms, 4×4×4 k-mesh, spin-polarised, 5 steps): 17 s on 4 vCPUs (Intel Xeon).", "Our DFT code, PBEsol+U single point with band energies, 2 runs (14 atoms, 5×5×5 k-mesh, spin-polarised): 8 s (bands at 2 k-points) and 18 s (bands at 33 k-points) on 4 vCPUs (Intel Xeon).", "Our DFT code, PBEsol+U DFPT Γ-point phonons, permittivity and Born charges with their ground state (14 atoms, 5×5×5 k-mesh, 10×10×10 k-mesh for the field's response in a reduced basis, spin-polarised): 3.5 min on 16 vCPUs (AMD EPYC).", "Our DFT code, PBEsol+U DFPT permittivity and Born charges with their ground state (14 atoms, 8×8×8 k-mesh, 12×12×12 k-mesh for the field's response in a reduced basis, spin-polarised): 2.3 min on 32 vCPUs (AMD EPYC).", "Together these used 8.8 vCPU-hours."]}}